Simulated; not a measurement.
{"formula": "Hf4AuAl3", "space_group": "Pmm2", "property": "relaxed structure and formation energy", "method": {"name": "r²SCAN", "program": "our DFT code", "known_error": "On alloys and other crystals with few anions or none in our tests, it missed measured formation enthalpies by 0.05 eV per atom and volumes by 1.5% on average. Its competing phases and elements may have used any of our builds. Put on one zero, their energies agreed within 0.13 meV per atom in nine of ten, but about one magnetic run in fifty ended in another state."}, "notes": ["A learned potential took the relaxation's first steps, and DFT finished it. No distortion of lower symmetry was looked for, except any that an order of spins or orbitals brings, so the crystal may be unstable against one.", "The values with spin–orbit coupling rest on a further run, with no atom moved. All the others leave it out. In our tests on six compounds, our DFT code and VASP differed by 0.01 eV per atom on average in the coupling's effect on the formation energy.", "The hull is built from a list of measured and predicted phases of these elements, in the same method. Most of those were relaxed by a learned potential and then loosely by DFT, which in a few left the potential's cell as it was.", "In our tests the cohesive energies of 22 transition metals missed by 0.4 eV per atom on average, and a compound carries its elements' errors in proportion.", "The states at the Fermi level are averaged over about 0.1 eV.", "A label such as Hf1 counts that element's sites, in the structure's order.", "The formation energy is relative to hcp Hf, fcc Au and fcc Al.", "Our list of phases has no other structure of this formula, so none was compared."], "structure": {"cell": {"a": 3.289, "b": 4.237, "c": 10.922}, "sites": [["Hf", "1a", 0, 0, 0], ["Hf", "1b", 0, 0.5, 0.3233], ["Hf", "1c", 0.5, 0, 0.4921], ["Hf", "1d", 0.5, 0.5, 0.8284], ["Au", "1a", 0, 0, 0.7308], ["Al", "1b", 0, 0.5, 0.5898], ["Al", "1c", 0.5, 0, 0.231], ["Al", "1d", 0.5, 0.5, 0.0897]], "relaxed_in": "r²SCAN", "before_relaxation": {"source": "a calculated one from the Alexandria database", "space_group": "Pmm2", "cell": {"a": 3.283, "b": 4.275, "c": 10.98}, "sites": [["Hf", "1a", 0, 0, 0], ["Hf", "1b", 0, 0.5, 0.3256], ["Hf", "1c", 0.5, 0, 0.4934], ["Hf", "1d", 0.5, 0.5, 0.8302], ["Au", "1a", 0, 0, 0.7319], ["Al", "1b", 0, 0.5, 0.5898], ["Al", "1c", 0.5, 0, 0.2327], ["Al", "1d", 0.5, 0.5, 0.0912]]}}, "values": {"formation_energy_eV_per_atom": -0.461, "energy_above_hull_meV_per_atom": 45, "cohesive_energy_eV_per_atom": 5.42, "band_gap_eV": 0.0, "states_at_fermi_level_per_eV_per_atom": 0.67, "unenhanced_sommerfeld_coefficient_mJ_per_K2_per_mol_of_atoms": 1.59, "density_g_per_cm3": 10.82, "volume_Å3_per_atom": 19.03, "magnetic_order": "none", "formation_energy_with_spin_orbit_eV_per_atom": -0.476, "band_gap_with_spin_orbit_eV": 0.0, "states_at_fermi_level_with_spin_orbit_per_eV_per_atom": 0.68, "dimensions_of_bonding": 3, "is_polar": true, "nearest_neighbours_Å": {"Al–Al": 2.62, "Au–Al": 2.62, "Hf–Al": 2.85}, "neighbours": {"Hf1": "6 Al (4 at 2.86 and 2 at 3.01 Å), 1 Au at 2.94 Å and 6 Hf (4 at 3.27 and 2 at 3.29 Å)", "Hf2": "7 Al (4 at 2.87, 1 at 2.91 and 2 at 3.04 Å) and 6 Hf (4 at 3.25 and 2 at 3.29 Å)", "Hf3": "5 Al (1 at 2.85 and 4 at 2.89 Å), 2 Au at 3.08 Å and 6 Hf (4 at 3.25 and 2 at 3.29 Å)", "Hf4": "3 Al (1 at 2.85 and 2 at 3.08 Å), 4 Au at 2.89 Å and 6 Hf (4 at 3.27 and 2 at 3.29 Å)", "Au": "2 Al at 2.62 Å (108° apart), 7 Hf (4 at 2.89, 1 at 2.94 and 2 at 3.08 Å) and 2 Au at 3.29 Å", "Al1": "2 Au at 2.62 Å (108° apart), 7 Hf (4 at 2.89, 1 at 2.91 and 2 at 3.08 Å) and 2 Al at 3.29 Å", "Al2 and Al3": "4 Al (2 at 2.62 and 2 at 3.29 Å) and 7 Hf at 2.85 to 3.04 Å"}, "lowest_mixture_of_other_formulas": [{"formula": "Hf4Al3", "space_group": "P6/mmm", "share_of_atoms": 0.583, "formation_energy_eV_per_atom": -0.446, "structure_is_from": "the Materials Project"}, {"formula": "Hf2AuAl3", "space_group": "R-3m", "share_of_atoms": 0.25, "formation_energy_eV_per_atom": -0.591, "structure_is_from": "the Materials Project"}, {"formula": "HfAu", "space_group": "P4/nmm", "share_of_atoms": 0.167, "formation_energy_eV_per_atom": -0.584, "structure_is_from": "the Materials Project"}], "energy_above_that_mixture_meV_per_atom": 45}, "notes_on_the_results": {"notes": ["No lower state came from starting with parallel or opposed spins."]}, "run_times": {"relaxation_and_ground_state": ["The learned potential PET-MAD, first guess at the structure, which DFT may not use (8 atoms): 15 s on 4 vCPUs (AMD EPYC).", "Our DFT code, r²SCAN single point, 10 runs (8 atoms): from 13 s (224 k-points, light settings) to 31 s (594 k-points) on 4 vCPUs (AMD EPYC), summing to 4.2 min.", "Our DFT code, r²SCAN single point, 2 runs (16 atoms, spin-polarised, light settings): 24 s (112 k-points) and 68 s (144 k-points) on 16 vCPUs (AMD EPYC).", "Our DFT code, r²SCAN relaxation, 2 runs (8 atoms): 14 s (252 k-points, 6 steps) and 20 s (594 k-points, 4 steps) on 16 vCPUs (AMD EPYC).", "Our DFT code, r²SCAN single point with band energies (8 atoms, 288 k-points, bands at 273 k-points): 13 s on 16 vCPUs (AMD EPYC).", "Our DFT code, r²SCAN single point with density of states (8 atoms, 120 k-points, 960-point k-mesh for the density of states): 34 s on 4 vCPUs (AMD EPYC).", "Our DFT code, r²SCAN+SOC single point with density of states (8 atoms, 120 k-points, 960-point k-mesh for the density of states): 36 s on 16 vCPUs (AMD EPYC).", "Together these used 67 vCPU-minutes."]}}